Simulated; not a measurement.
{"formula": "NaYZn2F8", "space_group": "I422", "property": "effective masses", "method": {"name": "r²SCAN without spin–orbit coupling or phonons, as the bare bands' conductivity masses, averaged over each edge's carriers at 300 K", "program": "The DFT code and BoltzTraP2 26.3.1", "known_error": "We have no test on bands as narrow as its holes', whose masses depend strongly on the functional, and whose real carriers often hop as small polarons, while in our tests the electrons' masses of 12 semiconductors were 8% off HSE06's."}, "notes": ["A carrier's mass is the harmonic mean over directions.", "The distance to the next band is the least at one k-point, among the states within 0.1 eV of the edge.", "Coordinates of k are in the reciprocal axes of the conventional cell.", "The remaining notes are on the crystal's structure and ground state.", "The gap of a halide in r²SCAN is typically 25 to 35% too narrow, by our tests."], "values": {"electron_mass_mₑ": 0.59, "electron_masses_by_direction_mₑ": {"in the ab plane": 0.6, "along c": 0.57}, "electron_density_of_states_mass_mₑ": 0.59, "effective_density_of_conduction_states_at_300_K_per_cm3": 1.1e+19, "conduction_bottom_at": "Γ", "distance_to_the_next_conduction_band_eV": 2.37, "hole_mass_mₑ": 3.6, "hole_masses_by_direction_mₑ": {"in the ab plane": 8.3, "along c": 1.7}, "hole_density_of_states_mass_mₑ": 11, "effective_density_of_valence_states_at_300_K_per_cm3": 9.1e+20, "valence_top_at": "zone-boundary point k = (0.5, 0.5, 0)", "distance_to_the_next_valence_band_eV": 0.0}, "structure": {"cell": {"a": 5.319, "c": 10.403}, "sites": [["Na", "2a", 0, 0, 0], ["Y", "2b", 0, 0, 0.5], ["Zn", "4d", 0, 0.5, 0.25], ["F", "16k", 0.1838, 0.2987, 0.6238]], "relaxed_in": "r²SCAN", "starting_structure": "a calculated one, made by putting other elements into a structure from the Materials Project or the Crystallography Open Database and relaxing it with the learned potential PET-OMat"}, "ground_state": {"method": "r²SCAN", "program": "dft", "energy_above_hull_meV_per_atom": 52, "magnetic_order": "none"}, "run_times": {"this_property": ["r²SCAN single point with band energies (12 atoms, 75 k-points, bands at 46 k-points): 8 s on 4 vCPUs (AMD EPYC).", "r²SCAN single point with band energies, 4 runs (12 atoms, 75 k-points): from 10 s (bands at 259 k-points) to 46 s (bands at 320 k-points) on 16 vCPUs, summing to 77 s.", "BoltzTraP2, band interpolation and Boltzmann transport (12 atoms, 3 bands, 411 irreducible k-points): 4 s on 4 vCPUs (AMD EPYC).", "Together these used 21 vCPU-minutes."]}}